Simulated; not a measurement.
{"formula": "BaRuO3", "space_group": "R-3m", "property": "barrier to an atom's migration", "of": {"atom": "O", "mechanism": "vacancy", "path": "the easiest"}, "method": {"name": "r²SCAN in a supercell, on paths from nudged elastic bands in the learned potential PET-OMat", "program": "The DFT code, with UPET 0.3.1 and ASE 3.30 for the paths", "known_error": ""}, "notes": ["The barrier is the least energy, above the lowest form of one isolated vacancy, at which the hops that were found join into an endless path. The energy to make the vacancy, its binding to other defects, and zero-point motion are left out.", "The supercell has 60 atoms and repeats every 9.8 Å, with the crystal's lattice held. The vacancy is neutral, since the crystal comes out as a metal. If the real one has a gap, its vacancy may be charged, and have another barrier.", "The potential's own figures and the size corrections come from structures that the learned potential PET-OMat relaxed and DFT didn't. The potential was trained on PBE.", "Each energy has its own size correction, for the strain between the defect and its periodic copies, which the potential finds in a cell of 240 atoms.", "An element's sites are numbered in the order in which the structure lists them.", "The search follows a limited number of forms and hops, and can miss a lower path.", "Fixed settings of the search for hops, unless a run says otherwise: BFGS relaxes the defect's forms to 0.015 eV/Å or for 150 steps, whichever comes first. Each hop is first relaxed halfway along, in up to 5 of the roomiest ways past the atoms in between. Only hops that may bear on a barrier, and a few more, get a band, by one of those ways. Another way gets one only if its middle lies below that band's top, so a lower way can be missed. A band starts with 5 to 9 images between its ends, and has springs of 1 eV/Å² and the improved tangent. FIRE moves it to 0.3 eV/Å or for 25 steps, and then, with its top image climbing and looser limits for the others, to 0.04 eV/Å or for 80 steps. A band that passes a resting place is split there. A top image that hasn't settled is then moved on its own, by BFGS. A hop is given up if its ends relax to other places, if over 0.12 eV/Å is left on its top image, or if an atom jumps over 2.2 Å between images. In a larger cell BFGS relaxes each form and saddle to 0.01 eV/Å or for 110 steps, with a saddle kept from moving along its unstable mode, or along its band if none is found. It counts as lost there if its fastest atom's distance to one of its 4 nearest neighbours changes by over 0.3 Å. Any band still running 120 minutes into the search is stopped, and so is any relaxation at 180 minutes.", "Fixed settings of the denser bands in PET-OMat: up to 12 hops that still have no saddle, and may decide the easiest path or the barrier that was asked for, get such bands from two starts, and keep the lower. Those have 7 to 35 images between their ends, whatever number the run has set, and springs of 5 eV/Å². FIRE moves them whole for up to 250 steps, and only then do their top images climb, by BFGS. They are given up 220 minutes into the search, and in this potential the search's other two limits on time are 180 minutes longer than usual.", "Fixed settings of DFT's correction of a hop: it takes up to 10 quasi-Newton steps, which start from the potential's force constants and move no atom over 0.2 Å. They end once the next is predicted to change the energy by under 0.02 eV, or 0.06 after the last that is allowed, and that change is added. A saddle whose first forces reach 0.15 eV/Å (rms) is also tested by a step off it, if any step is left.", "The remaining notes are on the crystal's structure and ground state.", "Without a U, r²SCAN can turn an insulating oxide or halide with moments into a metal.", "r²SCAN can give a metal moments that are too large, or that the real one lacks, and can choose the wrong order."], "caution": "Some of these results are doubtful; see the notes after them.", "values": {"barrier_eV": 1.58, "path_crosses_the_crystal": "in all three directions", "hops_calculated_in_DFT": [{"between": "O2 and O1", "length_Å": 2.84, "saddle_above_the_lowest_form_eV": 1.58}, {"between": "O1 and O1", "length_Å": 2.89, "direction": "along a", "saddle_above_the_lowest_form_eV": 1.89}], "neighbours_of_the_moving_atom": {"at_the_limiting_saddle": "1 Ru at 1.84 Å and 2 Ba at 2.55 to 2.58 Å", "nearest_other_atom_there": "O at 2.68 Å", "nearest_Ru_there_had_they_not_moved": "1.81 Å", "nearest_Ru_when_it_is_on_its_lattice_site": "2 at 1.98 Å"}, "size_correction_in_the_barrier_eV": -0.04, "by_the_learned_potential_alone": {"barrier_eV": 1.3, "energies_along_the_limiting_hop_without_size_correction_eV": [0.0, 0.04, 0.26, 1.02, 1.34, 0.73, 0.49], "limiting_hop_bows_by_Å": 0.2}}, "structure": {"cell": {"a": 5.771, "c": 21.549}, "sites": [["Ba", "3a", 0, 0, 0], ["Ba", "6c", 0, 0, 0.218], ["Ru", "3b", 0, 0, 0.5], ["Ru", "6c", 0, 0, 0.3832], ["O", "9e", 0.5, 0, 0], ["O", "18h", 0.1563, 0.8437, 0.5584]], "relaxed_in": "r²SCAN", "starting_structure": "a calculated one from the Materials Project"}, "ground_state": {"method": "r²SCAN", "program": "dft", "energy_above_hull_meV_per_atom": 0, "magnetic_order": "ferrimagnetic", "kind_of_order_is_decided_in_this_method": false}, "notes_on_the_results": {"notes": ["As the potential relaxes it, without DFT, the vacancy is lowest at O2. It is 0.43 eV higher at O1.", "The path that was followed crosses the crystal in the ab plane. With other hops, which only the potential followed here and puts no higher than the limiting one, a path crosses the crystal in all three directions.", "The supercell's net moment is 8.0 μB with the vacancy at rest, and 6.0 at the saddle. Each was started from one pattern of spins, and other states of the spins or orbitals, which weren't searched, could shift the barrier.", "On the potential's vacancy and saddle, r²SCAN found forces of 0.28 eV/Å (rms). Relaxing them in r²SCAN moved atoms by up to 0.16 Å. That took 2 steps for the vacancy and 2 steps for the saddle.", "Of 9 candidate hops, the potential has a finished band for 3. With no correction for the cell's size, it has the limiting hop's top at 1.34 eV. The lowest hop that this calculation left to the potential is one from O2 to O2, of 2.96 Å, with its top at 0.79 eV. Those with no finished band include one from O2 to O2, of 2.71 Å along a, whose roughly relaxed middle lies at 1.57 eV.", "Joining hops into one network in all three directions takes 1.58 eV, by a calculation that rests partly on structures which only the potential relaxed.", "To the potential this lattice is squeezed, with a mean pressure of 3.0 GPa, which can shift its own values. PET-OMat takes no spins as input, and learned mostly from parallel ones.", "In the supercell the potential has 1.34 eV for the saddle that limits its own easiest path, and on the same structures, with no atom moved, a second potential, MACE-MPA-0, has 1.44 eV.", "The remaining notes are on the crystal's structure and ground state.", "The magnetic order is undecided, since the states that were compared may fill their orbitals differently.", "A distortion to a lower symmetry strains the crystal by up to 0.5% and shifts atoms by up to 0.03 Å, which is averaged out in the structure that is given.", "The ground state leaves out spin–orbit coupling, which is strong on Ru, and can change or remove the moments, and with them the order and any gap."]}, "run_times": {"this_property": ["The learned potential PET-OMat, relaxations and nudged elastic bands for a vacancy's hops, then single points of the smaller cell in MACE-MPA-0 (59 atoms, at least 3 paths, minima and saddles relaxed again with 239 atoms): 2.4 min on 16 vCPUs (Intel Xeon).", "The learned potential PET-OMat, finite-difference Hessian to precondition DFT's steps, 3 runs (59 atoms): 35 to 36 s each on 4 vCPUs (AMD EPYC), summing to 1.8 min.", "r²SCAN single point, 2 runs (59 atoms, 80 k-points, spin-polarised): 7.8 to 8.2 min each on 16 vCPUs (AMD EPYC).", "r²SCAN single point, 9 runs (59 atoms, 80 k-points, spin-polarised): 3.6 to 8.0 min each on 16 vCPUs (AMD EPYC), summing to 42 min.", "Together these used 16 vCPU-hours."]}}